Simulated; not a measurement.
{"material": "amorphous SiO₂/largely crystalline HfO₂ with an oxide layer of Tl, at 3.6×10¹⁴ cations/cm²", "family": "thinner and thicker dipole layers between amorphous silica and largely crystalline hafnia", "design": {"dopant": "Tl", "codopant": null, "share": 50, "cations": 4}, "added_cations_1e14_per_cm2": {"Tl": 3.63}, "method": "Learned potentials made this structure. NEP89 quenched the two films, and PET-MAD relaxed them, and then, with every mass set to 25 u, melted the middle of the stack at 5000 K, held it at 3200 K for 4.5 ps, cooled it to 1400 K in 9 ps and then to 100 K, and relaxed it. r²SCAN at 500 eV (PAW, Γ point, dipole correction) then relaxed it for up to 12 steps, towards 0.12 eV/Å. Atoms tagged 0 stayed where the potentials put them, and those tagged 2 moved as one body. The undoped stacks' and crystalline oxides' values were calculated beforehand in the DFT code, with the same PAW files. A threshold shift is the vacuum step of a blank, which is the same stack with a layer of HfO₂, less this stack's. The blank's layer has as many cations as this one. What HSE06 adds to the blank is taken from a blank with eight. No cell was tested for whether bonds still join the silica to the hafnia.", "check_against_measurements": "At this dose the method failed its check. With La, Al and Y, mean shifts from the blank were 0.165 V off, where predicting no shift gives 0.166, though the three came out in the measured order. From the stack with no layer, which wasn't the check's zero, they were 0.05 V off. The measured values were interpolated or scaled from other doses, and the other elements and quantities are unchecked at this one. No measured shift was compared for Tl.", "limits": "There is no silicon channel, gate metal or fixed charge, and the layer was put at the interface by hand. The potentials have no explicit long-range electrostatics. PET-MAD's energies favour large dipoles more than r²SCAN's do, so it probably exaggerates differences between layers. The slab's free faces can set its gap. The melt's height is fixed by an assumed volume for each oxide, which the added thickness mostly repeats.", "note": "This is one small glass. Its step scatters from glass to glass by 0.6 to 1.2 V, depending on the layer, so only the mean of many is a prediction. A state's shares are as the DFT code divides it among the atoms, and another division would give other shares.", "zero_of_the_shifts": "The blank only adds HfO₂ to HfO₂, which should shift nothing, yet its vacuum step lies 0.21 ± 0.05 V from that of the stack with no layer, for an unknown cause. So the zero of these shifts is unsure by about that much, and those from the blank were mostly more negative than the measured ones.", "threshold_shift_of_all_cells_V": {"mean": -0.675, "standard_error": 0.078, "cells": 127, "mean_from_the_stack_with_no_layer": -0.463}, "r2SCAN": {"vacuum_step_hafnia_less_silica_eV": -1.459, "slab_gap_eV": 3.555, "highest_filled_state_shares": {"O": 0.57, "Si": 0.03, "Hf": 0.01, "Tl": 0.39}, "lowest_empty_state_shares": {"O": 0.32, "Si": 0.02, "Hf": 0.16, "Tl": 0.5}, "threshold_shift_V": -0.328, "largest_force_left_eV_per_angstrom": 0.525, "dopants": {"Tl": {"effective_coordination_number": 3.83, "oxygen_bond_angstrom": 2.669, "share_of_its_oxygens_on_Si": 0.8, "share_of_its_oxygens_on_Hf": 0.4}}, "Si_O_Si_bridges": 44, "oxygens_on_one_Si": 8, "O_O_bonds": 0}, "structure_from_the_learned_potentials": {"cell_angstrom": [10.5, 10.5, 28.0], "elements": "O O O O O Si Si O Si Si Si Si O O O O O O Si O O O Si O Si Si O Si Si O O O O O O Si O O O O Si O O O O Si Si Si O O O Si Si Si O O O O O O O Si O O O Si O O Si Si O O Hf O O O Hf Hf O O O O Hf O O Hf O O Hf O Hf O O O Hf O O O O O Hf Hf O O O O O O O Hf O O O O O O O Hf Hf Hf Hf O O O O O Hf O O Hf Hf O O Hf Hf O O Hf Hf O Hf Hf O O O Tl Tl O Tl Tl", "tags": "000111011101001011000011101100111010001100010100101011000010011110001111122112112121112111222211122221122222211211121122211122222212112112111221111111", "positions_angstrom": [[0.65, 7.372, 8.712], [7.923, 1.244, 8.94], [8.606, 9.774, 5.928], [1.724, 3.638, 13.542], [3.298, 9.541, 9.791], [7.218, 7.462, 9.984], [7.054, 9.508, 6.37], [5.96, 4.69, 12.398], [8.112, 2.804, 9.285], [6.243, 6.291, 12.905], [3.577, 5.791, 7.302], [3.792, 7.889, 12.292], [9.646, 9.429, 8.235], [1.666, 3.479, 5.376], [8.749, 8.036, 10.164], [0.365, 2.667, 7.474], [0.118, 4.912, 11.709], [3.455, 7.088, 10.904], [6.63, 6.561, 7.106], [2.725, 1.775, 6.997], [2.504, 6.864, 6.703], [7.392, 6.573, 8.55], [1.716, 3.13, 15.11], [1.989, 0.724, 11.538], [6.422, 4.506, 10.844], [6.426, 0.661, 8.678], [7.154, 6.204, 14.181], [9.232, 4.074, 11.484], [10.016, 9.482, 6.667], [9.395, 3.806, 5.603], [9.416, 3.008, 10.225], [6.787, 7.006, 11.512], [4.676, 9.221, 11.916], [0.58, 0.2, 6.484], [5.558, 0.385, 10.014], [1.262, 1.297, 7.487], [8.175, 3.65, 7.916], [7.003, 2.709, 5.676], [6.683, 3.085, 10.106], [5.098, 5.124, 10.077], [0.353, 3.848, 6.327], [1.536, 0.612, 8.915], [5.041, 6.431, 7.394], [8.018, 5.016, 10.841], [3.737, 4.37, 6.557], [1.811, 7.579, 14.323], [5.783, 1.675, 5.986], [3.136, 2.977, 5.992], [8.825, 3.285, 12.796], [4.432, 2.27, 5.259], [0.224, 2.512, 15.324], [7.929, 3.869, 6.329], [3.528, 5.594, 10.254], [1.889, 10.292, 10.253], [6.676, 9.743, 7.943], [6.801, 7.912, 6.2], [5.627, 1.62, 7.62], [6.175, 0.134, 5.544], [4.761, 6.956, 13.192], [0.434, 5.36, 6.944], [0.163, 8.031, 6.25], [10.153, 8.469, 9.431], [0.627, 9.239, 10.474], [5.837, 8.327, 9.716], [2.455, 8.433, 13.048], [0.928, 6.899, 7.156], [2.892, 5.455, 8.734], [7.207, 5.324, 6.219], [4.831, 9.453, 10.306], [1.512, 4.899, 12.533], [2.689, 4.731, 11.38], [1.606, 6.146, 13.554], [10.164, 2.409, 17.256], [1.592, 0.104, 20.728], [10.336, 8.209, 22.739], [5.206, 6.396, 17.129], [6.885, 7.704, 17.456], [3.339, 1.521, 21.212], [3.056, 7.733, 15.352], [5.247, 8.915, 16.968], [6.841, 0.151, 22.683], [1.967, 4.042, 16.492], [10.337, 6.769, 21.215], [5.151, 1.158, 17.044], [3.037, 2.175, 15.24], [8.651, 5.102, 18.606], [5.088, 7.884, 20.925], [1.59, 6.77, 17.27], [1.599, 0.044, 18.687], [8.515, 3.678, 17.101], [5.089, 9.357, 22.314], [8.6, 5.355, 20.729], [3.339, 0.151, 22.685], [8.586, 7.881, 20.927], [3.446, 2.506, 17.267], [6.821, 1.21, 19.059], [8.509, 1.173, 17.09], [6.835, 8.21, 22.741], [5.088, 2.635, 20.922], [6.84, 5.4, 22.684], [5.089, 4.106, 22.312], [1.614, 5.221, 18.555], [8.482, 8.906, 16.975], [10.342, 5.4, 22.689], [3.339, 5.402, 22.686], [3.34, 8.211, 22.739], [8.6, 0.104, 20.729], [1.591, 5.354, 20.73], [10.341, 0.149, 22.686], [10.208, 7.666, 17.012], [3.457, 1.232, 19.062], [8.589, 2.632, 20.926], [5.162, 3.663, 17.089], [0.088, 9.265, 18.242], [3.416, 6.494, 19.061], [1.588, 7.882, 20.928], [6.901, 6.486, 19.082], [3.554, 7.6, 17.238], [3.337, 6.772, 21.214], [6.836, 6.771, 21.215], [1.589, 9.356, 22.314], [3.17, 9.286, 18.341], [8.572, 6.406, 17.044], [10.233, 1.186, 19.081], [5.094, 0.108, 20.728], [10.341, 2.96, 22.736], [8.589, 9.355, 22.314], [6.837, 2.961, 22.738], [1.592, 2.632, 20.925], [1.591, 4.106, 22.314], [8.61, 10.29, 18.543], [3.341, 2.96, 22.738], [6.851, 9.185, 18.888], [5.088, 5.044, 18.635], [6.838, 1.522, 21.213], [10.272, 6.497, 19.031], [1.572, 1.456, 17.339], [8.592, 4.106, 22.313], [5.1, 10.332, 18.563], [6.856, 3.957, 18.953], [6.836, 2.54, 17.5], [10.34, 1.519, 21.212], [5.09, 5.357, 20.728], [3.261, 3.98, 18.739], [10.498, 3.97, 18.568], [3.806, 2.011, 12.295], [7.312, 3.789, 14.531], [0.46, 7.989, 15.131], [10.17, 0.964, 12.8], [4.956, 10.262, 14.791]]}, "structure_after_r2SCAN": {"cell_angstrom": [10.5, 10.5, 28.0], "elements": "O O O O O Si Si O Si Si Si Si O O O O O O Si O O O Si O Si Si O Si Si O O O O O O Si O O O O Si O O O O Si Si Si O O O Si Si Si O O O O O O O Si O O O Si O O Si Si O O Hf O O O Hf Hf O O O O Hf O O Hf O O Hf O Hf O O O Hf O O O O O Hf Hf O O O O O O O Hf O O O O O O O Hf Hf Hf Hf O O O O O Hf O O Hf Hf O O Hf Hf O O Hf Hf O Hf Hf O O O Tl Tl O Tl Tl", "tags": "000111011101001011000011101100111010001100010100101011000010011110001111122112112121112111222211122221122222211211121122211122222212112112111221111111", "positions_angstrom": [[0.65, 7.372, 8.712], [7.923, 1.244, 8.94], [8.606, 9.774, 5.928], [1.819, 3.112, 13.217], [3.336, 9.439, 9.621], [7.283, 7.43, 10.014], [7.054, 9.508, 6.37], [6.14, 4.729, 12.422], [8.163, 2.789, 9.266], [6.293, 6.304, 12.957], [3.577, 5.791, 7.302], [3.743, 7.756, 12.18], [9.646, 9.429, 8.235], [1.666, 3.479, 5.376], [8.796, 8.026, 10.17], [0.365, 2.667, 7.474], [0.344, 4.746, 11.57], [3.489, 6.921, 10.822], [6.63, 6.561, 7.106], [2.725, 1.775, 6.997], [2.504, 6.864, 6.703], [7.392, 6.573, 8.55], [1.864, 2.267, 14.621], [2.206, 0.587, 11.492], [6.578, 4.52, 10.857], [6.426, 0.661, 8.678], [6.96, 6.35, 14.406], [9.408, 4.004, 11.383], [10.016, 9.482, 6.667], [9.395, 3.806, 5.603], [9.528, 2.982, 10.098], [6.948, 7.02, 11.61], [4.557, 9.14, 11.835], [0.58, 0.2, 6.484], [5.565, 0.322, 10.008], [1.262, 1.297, 7.487], [8.175, 3.65, 7.916], [7.003, 2.709, 5.676], [6.803, 3.068, 10.187], [5.264, 5.117, 10.057], [0.353, 3.848, 6.327], [1.536, 0.612, 8.915], [5.041, 6.431, 7.394], [8.178, 5.011, 10.835], [3.737, 4.37, 6.557], [1.854, 7.113, 14.079], [5.783, 1.675, 5.986], [3.136, 2.977, 5.992], [9.033, 3.178, 12.673], [4.432, 2.27, 5.259], [0.413, 1.55, 14.784], [7.929, 3.869, 6.329], [3.651, 5.444, 10.189], [1.977, 10.23, 10.184], [6.676, 9.743, 7.943], [6.801, 7.912, 6.2], [5.627, 1.62, 7.62], [6.175, 0.134, 5.544], [4.782, 6.921, 13.108], [0.434, 5.36, 6.944], [0.163, 8.031, 6.25], [10.18, 8.475, 9.422], [0.684, 9.224, 10.442], [5.895, 8.264, 9.764], [2.323, 8.11, 12.858], [0.928, 6.899, 7.156], [2.892, 5.455, 8.734], [7.207, 5.324, 6.219], [4.829, 9.379, 10.239], [1.746, 4.49, 12.345], [2.929, 4.399, 11.208], [2.041, 5.646, 13.405], [10.356, 1.276, 16.729], [1.79, -1.071, 20.159], [10.534, 7.035, 22.169], [5.283, 5.279, 16.505], [7.035, 6.57, 16.656], [3.537, 0.346, 20.642], [2.987, 7.408, 15.164], [5.397, 7.833, 16.419], [7.039, -1.024, 22.114], [2.107, 3.022, 16.059], [10.535, 5.594, 20.646], [5.344, 0.059, 16.53], [3.202, 1.341, 14.655], [8.812, 3.975, 18.026], [5.286, 6.709, 20.355], [1.78, 5.668, 16.682], [1.805, -1.089, 18.116], [8.67, 2.516, 16.547], [5.287, 8.182, 21.744], [8.798, 4.181, 20.16], [3.536, -1.023, 22.115], [8.783, 6.707, 20.358], [3.638, 1.398, 16.725], [7.031, 0.041, 18.534], [8.694, 0.028, 16.542], [7.033, 7.035, 22.172], [5.286, 1.46, 20.352], [7.038, 4.225, 22.114], [5.287, 2.932, 21.743], [1.81, 4.103, 17.987], [8.682, 7.771, 16.453], [10.539, 4.226, 22.119], [3.537, 4.227, 22.117], [3.537, 7.037, 22.17], [8.798, -1.071, 20.16], [1.789, 4.179, 20.16], [10.539, -1.025, 22.117], [10.367, 6.553, 16.55], [3.621, 0.111, 18.492], [8.787, 1.458, 20.357], [5.384, 2.541, 16.541], [0.263, 8.123, 17.801], [3.592, 5.345, 18.508], [1.786, 6.707, 20.359], [7.074, 5.334, 18.399], [3.699, 6.573, 16.753], [3.535, 5.597, 20.644], [7.034, 5.596, 20.646], [1.787, 8.182, 21.745], [3.409, 8.121, 18.021], [8.783, 5.225, 16.408], [10.456, 0.061, 18.51], [5.291, -1.067, 20.159], [10.538, 1.785, 22.167], [8.787, 8.181, 21.744], [7.035, 1.786, 22.168], [1.789, 1.458, 20.355], [1.789, 2.931, 21.744], [8.786, 9.119, 17.995], [3.539, 1.785, 22.169], [7.03, 8.033, 18.262], [5.28, 3.951, 18.048], [7.036, 0.348, 20.644], [10.451, 5.344, 18.464], [1.772, 0.311, 16.724], [8.79, 2.931, 21.744], [5.3, 9.168, 18.023], [7.04, 2.805, 18.449], [7.019, 1.394, 17.038], [10.538, 0.344, 20.643], [5.288, 4.182, 20.158], [3.469, 2.838, 18.181], [10.668, 2.83, 18.008], [4.122, 1.719, 12.304], [7.364, 3.293, 14.291], [0.404, 7.224, 14.738], [10.159, 0.673, 12.382], [6.084, 9.305, 14.36]]}, "run_times": ["melt and quench of 2 cells with the learned potential PET-MAD, 64 runs (150 atoms): 1,851 to 4,333 s each on 4 vCPUs (AMD EPYC, Intel Xeon).", "r²SCAN relaxation, 127 runs (150 atoms): 107 to 1,980 s each on 16 vCPUs (AMD EPYC, Intel Xeon).", "HSE06 single point, 4 runs (150 atoms): 478 to 861 s each on 16 vCPUs (AMD EPYC, Intel Xeon)."]}